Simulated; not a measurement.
{"formula": "Cu2AuGeS4", "space_group": "I-42m", "property": "orbital make-up of the electronic states", "method": {"name": "r²SCAN, with Löwdin's projections of the states", "program": "our DFT code", "known_error": "In our tests on 61 crystals, our DFT code and VASP agreed within 0.05 eV on a centre and 1 point on a share nine times in ten, but another choice of orbitals often changes a share by 10 to 60% of itself, and typically moves a centre by 0.1 eV, or by 0.3 for an early metal's d and 0.7 for a metal's p."}, "notes": ["Our DFT code projects the states on free atoms' orbitals, made orthogonal by Löwdin's method, and our own script averages over energy, so counts and shares are approximate.", "A shell's centre is the mean energy of the middle 80% of its filled states, over all its element's atoms, and its marks are the means around their 10% and 90% points. Its count includes its share of the bonds, so a formally empty shell has one too.", "Energies are from the Fermi level, and states are counted down to −12 eV, or −17 for Ge 4s, Ge 4p and S 3p. A shell may have gaps between its marks, so its centre is a mean and needn't be a level. Weight in a distant band can pull a mark far out, and the centre too.", "Densities of states are of both spins, and are converged to about 5%, except beside narrow peaks and in dips. Those at the Fermi level are averaged over about 0.1 eV, so beside a steep edge they take in its tail.", "The rest of the states lies in shells that aren't named, such as most elements' outer s, or in no orbital, as between the atoms. Most metals' empty p shells aren't projected on, so their neighbours' counts and shares take in part of that weight.", "These states are calculated without spin–orbit coupling, which would split Au 5d."], "values": {"filled_shells": {"Cu 3d": {"electrons_per_atom": 9.7, "centre_eV": -2.13, "lower_mark_eV": -4.1, "upper_mark_eV": -0.8}, "Au 5d": {"electrons_per_atom": 9.6, "centre_eV": -3.55, "lower_mark_eV": -5.4, "upper_mark_eV": -1.2}, "Ge 4s": {"electrons_per_atom": 1.3, "centre_eV": -10.56, "lower_mark_eV": -15.1, "upper_mark_eV": -5.3}, "Ge 4p": {"electrons_per_atom": 2.2, "centre_eV": null, "lower_mark_eV": null, "upper_mark_eV": -1.9}, "S 3p": {"electrons_per_atom": 4.7, "centre_eV": -4.01, "lower_mark_eV": -6.4, "upper_mark_eV": -0.7}}, "states_at_the_fermi_level_per_eV_per_atom": 0.69, "mean_states_per_eV_per_atom_in_ranges_from_the_fermi_level": {"−1.5 to 0 eV": 0.92, "−0.3 to 0 eV": 0.72, "0 to 0.3 eV": 0.38, "0 to 1.5 eV": 0.085}, "shares_at_the_fermi_level_percent": {"S 3p": 52, "Cu 3d": 29, "Au 5d": 13, "Ge 4p": 1, "the rest": 4}, "states_at_the_fermi_level_per_eV_per_atom_of_its_element": {"Cu 3d": 0.82, "Au 5d": 0.72, "Ge 4s": 0.01, "Ge 4p": 0.055, "S 3p": 0.73}}, "structure": {"cell": {"a": 5.439, "c": 10.354}, "sites": [["Cu", "4d", 0, 0.5, 0.25], ["Au", "2a", 0, 0, 0], ["Ge", "2b", 0, 0, 0.5], ["S", "8i", 0.2328, 0.2328, 0.3683]], "relaxed_in": "r²SCAN", "starting_structure": "a calculated one from the Alexandria database"}, "ground_state": {"method": "r²SCAN", "program": "our DFT code", "energy_above_hull_meV_per_atom": 66, "magnetic_order": "none"}, "notes_on_the_results": {"notes": ["Part of Ge 4p lies far down, among the s bands, which pull its lower mark down to −13.9 eV, and can pull its centre too, which comes out at −6.95 eV, so neither is given as a value.", "Within 1.5 eV of the Fermi level the density of states, per eV and atom and averaged over about 0.1 eV, is highest (1.49) at −1.40 eV. It stays above half of that from −1.88 to −0.53 eV, which reaches beyond those 1.5 eV. Unaveraged, it is under 0.002, as in a gap or a very light band, from about +0.48 to +1.38 eV."]}, "run_times": {"this_property": ["Our DFT code, r²SCAN single point with density of states (8 atoms, 8×8×8 k-mesh, 14×14×14 k-mesh for the density of states): 22 s on 16 vCPUs (AMD EPYC)."]}}